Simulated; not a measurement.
{"formula": "CaCoRuB2", "space_group": "I-4m2", "property": "Bader charges", "method": {"name": "r²SCAN, with Bader's analysis of the density", "program": "our DFT code", "known_error": "In our tests on over 100 crystals, our DFT code's and VASP's mean charges of an element differed by 0.01 e in the median, and by about 0.3 e at most, in perchlorates, where our DFT code's match a calculation with all the electrons."}, "notes": ["A Bader charge is not an oxidation state: in a salt it's usually smaller, and in an alloy it also counts how the atoms share the space.", "Our own script averages the atoms' charges, and gives any maximum of the density on a bond between two like atoms of a non-metal or metalloid to those atoms.", "Electrons between the atoms, as in an electride, count as an atom's unless the density has a maximum there.", "The remaining notes are on the crystal's structure and ground state.", "r²SCAN puts the magnetic metals Cr, Fe and Co too low in energy beside many of their compounds, so one that has been made can seem unstable, most of all where that element is among its competing phases."], "values": {"mean_charges_e": {"Ca": 1.44, "Co": -0.09, "Ru": -0.54, "B": -0.4}, "mean_basin_volumes_Å3": {"Ca": 13.7, "Co": 13.1, "Ru": 18.3, "B": 12.5}}, "structure": {"cell": {"a": 3.772, "c": 9.863}, "sites": [["Ca", "2a", 0, 0, 0], ["Co", "2c", 0, 0.5, 0.25], ["Ru", "2d", 0, 0.5, 0.75], ["B", "4e", 0, 0, 0.3242]], "relaxed_in": "r²SCAN", "starting_structure": "a calculated one from the Alexandria database"}, "ground_state": {"method": "r²SCAN", "program": "our DFT code", "energy_above_hull_meV_per_atom": 18, "magnetic_order": "none"}, "run_times": {"this_property": ["Our DFT code, r²SCAN single point with Bader charges (5 atoms, 1,568 k-points): 28 s on 4 vCPUs (AMD EPYC)."]}}